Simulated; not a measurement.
{"formula": "Ca2CoNi2", "space_group": "Immm", "property": "altermagnetism and spin splitting", "method": {"name": "r²SCAN", "program": "dft", "known_error": "Its classing of a given order agreed with a second analysis for all 137 antiferromagnets in our tests, so it is as sure as the calculated order and structure."}, "notes": ["The remaining notes are on the crystal's structure and ground state.", "r²SCAN puts the magnetic metals Cr, Fe and Co too low in energy beside many of their compounds, so one that has been made can seem unstable, most of all where that element is among its competing phases.", "r²SCAN can give a metal moments that are too large, or that the real one lacks, and can choose the wrong order."], "structure": {"cell": {"a": 4.072, "b": 5.056, "c": 8.899}, "sites": [["Ca", "4i", 0, 0, 0.3041], ["Co", "2b", 0, 0.5, 0.5], ["Ni", "4g", 0, 0.2495, 0]], "relaxed_in": "r²SCAN", "starting_structure": "a calculated one from the Alexandria database"}, "values": {"is_altermagnet": false, "largest_spin_moment_within_a_sphere_μB": 1.85}, "ground_state": {"method": "r²SCAN", "program": "dft", "energy_above_hull_meV_per_atom": 71, "magnetic_order": "antiferromagnetic"}, "notes_on_the_results": {"notes": ["In the calculated order, spins are parallel out to 5.06 Å, and opposed in all of the Co–Co pairs at 5.51 Å and in none at 6.49 Å. The real crystal's pattern can be another.", "It isn't an altermagnet, since a translation takes one spin's atoms to the other's, which makes the two spins' bands the same at every k-point. None of the orders that were searched is one."]}}